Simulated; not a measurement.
{"formula": "GeS2", "space_group": "P4_2/nmc", "property": "spin–orbit splittings at the band edges", "method": {"name": "r²SCAN with spin–orbit coupling", "program": "dft", "known_error": "In our tests on 11 semiconductors with no atom heavier than tellurium, r²SCAN's split-off energies were typically 5% under the measured ones (in Carrier and Wei, arXiv:cond-mat/0403409), while its gaps are usually too narrow, and its spin splittings have had only one test against measurement (Sakano et al., arXiv:1205.3005)."}, "notes": ["The bands, and so the gap, were made self-consistent with spin–orbit coupling, with no atom moved.", "The crystal has an inversion, which with time reversal keeps every level twofold, so no band's spins are split.", "Coordinates of k are in the reciprocal axes of the conventional cell.", "The remaining notes are on the crystal's structure and ground state.", "A real form can lie above another if it is made at high pressure or temperature. DFT can also misrank two forms, as r²SCAN puts rutile above anatase, and hcp Co above bcc.", "The gap in r²SCAN+rVV10 is typically 20 to 30% too narrow, by our tests."], "caution": "The crystal's structure or ground state is in some doubt; see the notes after the results.", "structure": {"origin_choice": 2, "cell": {"a": 3.476, "c": 11.007}, "sites": [["Ge", "2a", 0.75, 0.25, 0.75], ["S", "4d", 0.25, 0.25, 0.1221]], "relaxed_in": "r²SCAN+rVV10", "starting_structure": "a calculated one from the Materials Project"}, "values": {"r²SCAN_gap_without_the_coupling_eV": 1.53, "r²SCAN_gap_with_the_coupling_eV": 1.54, "valence_top_at": "near k = (0.42, 0, 0.23)", "conduction_bottom_at": "Γ", "valence_spin_splitting_meV": 0, "valence_spin_splitting_coefficient_α_eV_Å": 0, "conduction_spin_splitting_meV": 0, "conduction_spin_splitting_coefficient_α_eV_Å": 0}, "measured": ["Measured on GeS2 (phase not stated): band gap 3.4 eV.", "Measured on GeS2 (amorphous): optical gap 3.15 eV."], "ground_state": {"method": "r²SCAN+rVV10", "program": "dft", "energy_above_hull_meV_per_atom": 26, "magnetic_order": "none"}, "notes_on_the_results": {"notes": ["Without the coupling, neither edge is a threefold level that lies clear of the other bands, so no split-off energy is given.", "The remaining notes are on the crystal's structure and ground state.", "The crystal lies 26 meV per atom above another structure of this formula, a measured one (COD 1528803) in space group I-42d, whose strongest bonds, judged by their lengths, form a three-dimensional network."]}, "run_times": {"this_property": ["r²SCAN single point, 2 runs (6 atoms): 3 s (64 k-points) and 8 s (288 k-points) on 4 vCPUs (Intel Xeon).", "r²SCAN single point with band energies, 2 runs (6 atoms, 64 k-points): 4 s (bands at 21 k-points) and 7 s (bands at 67 k-points) on 4 vCPUs (Intel Xeon).", "r²SCAN+SOC single point with band energies (6 atoms, 64 k-points, with a search for the band edges): 28 s on 16 vCPUs (AMD EPYC).", "Together these used 8.9 vCPU-minutes."]}}